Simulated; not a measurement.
{"kind": "the pinning of a ferroelectric domain wall by a point defect", "material": "ZnO", "phase": "wurtzite (P6₃mc), whose non-polar parent has flat hexagonal layers. That phase is assumed, and needn't be the stable one, nor switch in practice", "condition": "on its own relaxed lattice", "wall": "180° wall on (11-20), the armchair inversion boundary", "defect": "a proton bound to O, with a charge of +1", "site": "at (0.667, 0.333, 0) of the non-polar parent's cell", "method": "Plane-wave PAW DFT at 0 K, with no applied field and no zero-point energy, in our DFT code, whose builds are named with the runs below. The main method is r²SCAN+rVV10, on whose forces the structures were relaxed. The periodic cell has 240 sites and two walls, and is 24 Å long. Its vectors are held at the clean cell's, midway through a step. The defect repeats every 10.4 Å along the wall, one to 116 Å², and every energy is for that area. A uniform background balances its charge, with no correction. Its images make a charged sheet, whose field can attract a wall that is more polarisable than a domain. One wall was put at 6 places, 1.6 Å apart. At each, the defect began on its own site, wherever the switching had carried that, and its diffusion wasn't searched. Deep in a domain the defect lies 7.3 Å or more from either wall. Each time DFT relaxed it, the learned potential PET-MAD then relaxed 11 shaken copies, and DFT tried the lowest other forms that it found, and those from the wall's other places, if any. A wall's stated distance leaves out any slide or lean of under a fifth of a step. At its lowest place, the host's moves and any empty site count from a clean cell whose wall lies only about there, which can shift them by 0.1 Å or more. A climbing elastic band joins each place to the next. It began on the clean wall's path, and on another too where PET-MAD found a lower one from other orders of the moving rows. The wall was held flat, so that all the rows of atoms in one plane reverse together, and PET-MAD proposed the band's steps. A wall that moves row by row meets lower barriers. The values in r²SCAN, PBEsol, LDA and HSE06 are single points on the main method's structures, stretched to each one's own lattice, which tend to agree better than separate relaxations would. Our DFT code's energies are on a shifted 2×2×1 k-mesh, at a cutoff of 540 eV (510 in HSE06). Its search for lower electronic states was on for each of those points, which were closed shells, without spin.", "numerical_checks": "For 55 cases in AlN, GaN and ZnO, a cell of 1.5 or 2 times the area, with longer columns, changed 54 bindings by 0.012 eV on average (7% of their mean size, and 0.15 eV at most, though some under 0.04 eV rose by half or more), and one by 0.22 eV, or 46% (GaN's N vacancy with a charge of +3, which took another form in the wider cell). But the barrier through the defect, less the clean wall's, fell in 46 of the 47 that have one, on average by about 100% of its mean size, and in nine enough to change its sign. For three defects in PbTiO₃, at 2.25 times the area, those two changes were 27% and 87%. For six at HfO₂'s Pbca wall, at twice the area, they were 7% and 104%, and for a charged vacancy the second changed sign. At another of HfO₂'s (010) walls three bindings fell by 8 to 38%, most for a charged vacancy that had held the wall partway through a step. So barriers, and such bindings, hold only for the cell that is named. Other walls of fluorites, and the niobates, hadn't been compared so. In 16 cases VASP's bindings on the same structures differed by 4% on average. Three times as many shaken copies changed none of 15 defects in AlN, HfO₂ and PbTiO₃ by over 1 meV, but shakes can miss a lower form altogether. Only fluorites can have had such starts, and the method says if they did. ", "series": ["The 180° wall on (11-20), the armchair inversion boundary, in ZnO, on its own relaxed lattice, with a defect at (0.667, 0.333, 0) of the non-polar parent's cell, in a supercell of 240 sites, changing the defect"], "lab_check": "No measured barrier or binding energy was found, nor any directly measured wall energy, so those are unchecked. The main method met five of six marks on walls' structure and gap, which were set beforehand. At GaN's (10-10) wall one domain's Ga layers lie 7.5 pm along c from the other's N layers, against a measured 8 ± 1 (7% less), and the wall expands by 4.7 pm, against 0 ± 4, which is the miss (1.7% of the planes' spacing; Labat et al., doi:10.1021/acsnano.5b03857). That plane is lower than (11-20), as is seen. The gap there is unchanged within 0.4%, where luminescence suggests a fall of 0.55% (arXiv:1607.04036). That met its mark only barely, so small changes of a gap shouldn't be trusted. In GaN with 31% Sc, the steps between facing columns are 2% larger for the metals, and 15% smaller for N, than those imaged in a film that its authors modelled at that share (arXiv:2312.08645).", "frame": "The wall lies in the xy plane, with the domain A above it and B below, and a step moves it upwards, so that B grows. From the non-polar parent, A's cations are shifted against its anions towards +x, and B's towards −x, and at a 90° wall both towards +z as well. A row is a line of atoms along x.", "meanings": "The binding energy is how far the lowest of the wall's places lies below the defect deep in the domain that it prefers. It's about zero or negative for a defect that repels the wall. The highest climb is the largest rise from any place to a later one as the wall passes, where steps beyond those calculated are taken to have the clean barrier.", "binding_energy_eV": {"r²SCAN+rVV10": 0.368, "r²SCAN": 0.326, "PBEsol": 0.317, "LDA": 0.359, "HSE06": 0.286}, "energy_deep_in_B_less_that_deep_in_A_eV": {"r²SCAN+rVV10": 0.0, "r²SCAN": 0.0, "PBEsol": 0.0, "LDA": 0.0, "HSE06": 0.0}, "clean_wall's_barrier_eV": {"r²SCAN+rVV10": 0.975, "r²SCAN": 0.966, "PBEsol": 0.956, "LDA": 1.039, "HSE06": 0.965}, "barrier_of_the_step_through_the_defect_upwards_and_downwards_eV": {"r²SCAN+rVV10": [0.879, 0.879], "r²SCAN": [0.848, 0.848], "PBEsol": [0.83, 0.83], "LDA": [0.907, 0.907], "HSE06": [0.858, 0.857]}, "highest_climb_to_pass_the_defect_upwards_and_downwards_eV": {"r²SCAN+rVV10": [1.363, 1.365], "r²SCAN": [1.311, 1.312], "PBEsol": [1.292, 1.293], "LDA": [1.419, 1.421], "HSE06": [1.271, 1.271]}, "agreement": "The methods agree on the sign of the defect's binding energy to the wall, and span 22% of the largest value. The methods agree on the sign of the barrier of the step through the defect, as the mean of its two directions, less the clean wall's, and span 27% of the largest value. The methods agree on the sign of the highest climb to pass the defect, in the harder direction, less the clean wall's barrier, and span 21% of the largest value.", "as_the_wall_passes": {"states": ["defect deep in A", "wall 4.0 Å below the proton's anion", "top of band 1", "wall 2.4 Å below the proton's anion", "top of band 2", "wall 0.8 Å below the proton's anion", "top of band 3", "wall 0.8 Å above the proton's anion", "top of band 4", "wall 2.4 Å above the proton's anion", "top of band 5", "wall 4.0 Å above the proton's anion", "defect deep in B"], "energies_eV": {"r²SCAN+rVV10": [0.0, -0.003, 0.997, 0.037, 0.708, -0.368, 0.511, -0.368, 0.707, 0.037, 0.996, -0.003, 0.0], "r²SCAN": [0.0, -0.003, 0.987, 0.04, 0.728, -0.326, 0.522, -0.326, 0.728, 0.04, 0.985, -0.004, 0.0], "PBEsol": [0.0, -0.004, 0.976, 0.034, 0.718, -0.317, 0.513, -0.317, 0.717, 0.034, 0.975, -0.003, 0.0], "LDA": [0.0, -0.003, 1.061, 0.034, 0.769, -0.359, 0.547, -0.359, 0.767, 0.034, 1.06, -0.002, 0.0], "HSE06": [0.0, -0.005, 0.985, 0.047, 0.764, -0.286, 0.572, -0.285, 0.765, 0.048, 0.985, -0.005, 0.0]}}, "in_r²SCAN+rVV10": {"clean_wall_energy_mJ_per_m2": 213, "single_domain": {"lattice_Å": {"a": 3.226, "c": 5.195}, "change_of_polarisation_as_the_wall_passes_by_Berry_phases_µC_per_cm2": 170.3}, "deep_in_A": {"a proton bound to O": {"distances_to_the_nearest_counter_ions_Å": [0.97, 2.69], "Bader_charge": 0.53}, "furthest_move_of_a_host_atom": "Zn, by 0.80 Å"}, "deep_in_B": {"a proton bound to O": {"distances_to_the_nearest_counter_ions_Å": [0.97, 2.68], "Bader_charge": 0.53}, "furthest_move_of_a_host_atom": "Zn, by 0.80 Å"}, "at_the_lowest_of_the_wall's_places": {"a proton bound to O": {"distances_to_the_nearest_counter_ions_Å": [0.97, 2.43], "Bader_charge": 0.55}, "furthest_move_of_a_host_atom": "Zn, by 0.88 Å"}}, "from_the_last_filled_level_to_the_first_empty_one_on_the_k-mesh_deep_in_A_deep_in_B_and_at_the_lowest_place_eV": {"about": "The charged sheet bends the bands across this cell, which can narrow these by 1 eV or more, and in a squat cell its images can widen them. So they're neither the crystal's gap nor a lone defect's level.", "r²SCAN+rVV10": [1.79, 1.79, 1.78], "HSE06": [3.0, 3.0, 2.99], "with_the_walls_and_no_defect": {"r²SCAN+rVV10": 1.92, "HSE06": 3.17}}, "structure_in_r²SCAN+rVV10": {"about": "The atoms within 3.9 Å of the defect at the lowest of the wall's places, in Å from it.", "atoms": ["H 0.000 0.000 0.000", "O -0.905 0.137 0.326", "Zn 2.082 0.240 0.572", "Zn -1.542 1.175 -1.331", "Zn -1.484 -1.797 0.372", "O 1.828 1.085 -1.172", "Zn -0.654 1.113 2.113", "O 1.818 -1.670 0.414", "O 1.327 1.096 2.104", "O -0.795 0.173 -2.814", "O -0.786 -2.621 -1.213", "Zn 1.185 0.164 -2.803", "Zn 1.195 -2.606 -1.183", "O -0.797 2.954 -1.218", "Zn 1.179 2.941 -1.197", "Zn -1.402 -1.700 -2.851", "O -1.370 -2.635 2.107", "O 1.795 -1.699 -2.816", "O -1.300 2.924 2.080", "O -3.481 1.082 -1.213", "Zn 1.845 -2.650 2.121", "O -1.321 0.166 3.664"]}, "notes_on_the_results": {"doubts": ["Deep in A the defect shifted 1 of the rows beside it by over a third of a reversal.", "Deep in B the defect shifted 1 of the rows beside it by over a third of a reversal."]}, "run_times": ["r²SCAN+rVV10 relaxation of the unit cell in our DFT code, with starts or steps proposed by the learned potential PET-MAD, and its Berry phases (4 atoms): 22 s on 8 vCPUs (AMD EPYC).", "r²SCAN+rVV10 relaxations and elastic bands of a clean wall in our DFT code, with starts or steps proposed by the learned potential PET-MAD (60 atoms): 844 s on 8 vCPUs (AMD EPYC).", "r²SCAN+rVV10 single points in our DFT code, with a search for lower electronic states (60 atoms): 84 s on 8 vCPUs (AMD EPYC).", "r²SCAN+rVV10 relaxations and elastic bands of the clean wall in the defect's cell, in our DFT code, with starts or steps proposed by the learned potential PET-MAD (240 atoms): 7,492 s on 32 vCPUs (AMD EPYC 9755).", "r²SCAN+rVV10 relaxations of the defect with the wall at one place, in our DFT code, with starts or steps proposed by the learned potential PET-MAD, 8 runs (241 atoms): 393 to 1,759 s each on 16 vCPUs (AMD EPYC, Intel Xeon).", "r²SCAN+rVV10 relaxations in our DFT code, where the defect's forms at the wall's places differed, from each other's (241 atoms): 2,354 s on 16 vCPUs (AMD EPYC).", "r²SCAN+rVV10 elastic bands of one step of the wall, in our DFT code, with starts or steps proposed by the learned potential PET-MAD, 5 runs (241 atoms): 2,237 to 6,211 s each on 16 vCPUs (Intel Xeon).", "r²SCAN+rVV10 single points in our DFT code, with a search for lower electronic states, 2 runs (240 to 241 atoms): 507 to 1,127 s each on 16 vCPUs (AMD EPYC).", "r²SCAN relaxation of the unit cell in our DFT code, with starts or steps proposed by the learned potential PET-MAD, and its Berry phases (4 atoms): 23 s on 8 vCPUs (AMD EPYC).", "r²SCAN single points in our DFT code, with a search for lower electronic states, 2 runs (240 to 241 atoms): 753 to 2,407 s each on 16 vCPUs (Intel Xeon).", "PBEsol relaxation of the unit cell in our DFT code, with starts or steps proposed by the learned potential PET-MAD, and its Berry phases (4 atoms): 19 s on 8 vCPUs (AMD EPYC).", "PBEsol single points in our DFT code, with a search for lower electronic states, 2 runs (240 to 241 atoms): 450 to 2,420 s each on 16 vCPUs (Intel Xeon, Intel Xeon Platinum 8124M).", "LDA relaxation of the unit cell in our DFT code, with starts or steps proposed by the learned potential PET-MAD, and its Berry phases (4 atoms): 22 s on 8 vCPUs (AMD EPYC).", "LDA single points in our DFT code, with a search for lower electronic states, 2 runs (240 to 241 atoms): 348 to 2,536 s each on 16 vCPUs (AMD EPYC, Intel Xeon Platinum 8259CL).", "HSE06 relaxation of the unit cell in our DFT code, with starts or steps proposed by the learned potential PET-MAD (4 atoms): 25 s on 8 vCPUs (AMD EPYC).", "HSE06 single points in our DFT code, with a search for lower electronic states, 2 runs (240 to 241 atoms): 8,762 to 15,143 s each on 32 vCPUs (AMD EPYC, Intel Xeon)."]}